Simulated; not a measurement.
{"material": "amorphous Hf₅₈Sc₂₃Al₁₉ oxide", "nominal_atomic_percent": {"Al": 6.81, "Hf": 20.79, "O": 64.16, "Sc": 8.24}, "how_its_cells_were_made": "The learned potential PET-MAD-S 1.6 cooled 6 melts of about 101 atoms (starting temperature 3900 to 4500 K) at 86 to 98 K/ps, with its pressure corrected to DFT's, to 45% of their starting temperature, and then to 300 K in a few ps. VASP, in r²SCAN+rVV10 without spin, then relaxed each glass's atoms and volume at 0 K. Springs kept the hot anions from pairing. So fast a quench leaves more disorder than a real glass has, and the composition may really crystallise or unmix.", "cell": "Number 4 of 6. One cell's values scatter about the glass's.", "atoms_in_the_cell": {"Al": 6, "Hf": 21, "O": 63, "Sc": 8}, "structure": {"method": "A learned potential's quench, last relaxed in r²SCAN+rVV10 by our DFT code.", "cubic_cell_side_angstrom": 10.516, "positions_angstrom": {"Al": [[8.03, 1.92, 1.22], [7.56, 4.56, 9.3], [9.47, 4.41, 6.82], [4.55, 2.9, 9.67], [3.09, 4.03, 1.48], [5.01, 8.4, 2.27]], "Hf": [[5.4, 4.54, 3.42], [1.9, 3.69, 5.18], [4.06, 6.83, 5.17], [6.82, 1.61, 4.74], [1.07, 8.1, 5.84], [10.44, 10.08, 8.17], [3.22, 0.5, 5.57], [4.86, 1.16, 2.29], [8.91, 8.88, 4.26], [2.47, 0.87, 0.07], [7.41, 1.84, 8.35], [1.77, 8.05, 0.0], [6.98, 6.3, 6.26], [0.75, 6.26, 3.03], [4.06, 8.51, 8.17], [7.18, 9.6, 6.91], [1.51, 2.46, 7.99], [4.69, 6.31, 0.22], [7.87, 6.27, 1.33], [6.84, 9.28, 10.5], [9.44, 7.12, 8.9]], "O": [[1.88, 2.62, 1.15], [6.67, 10.46, 8.9], [8.41, 5.0, 5.5], [6.83, 1.84, 2.58], [7.74, 6.08, 8.13], [3.18, 2.08, 8.94], [9.0, 0.89, 7.47], [5.4, 8.09, 9.66], [3.59, 4.82, 4.74], [3.93, 10.17, 7.11], [5.71, 3.27, 8.4], [3.84, 4.35, 10.36], [4.84, 0.84, 4.34], [3.19, 2.37, 6.18], [7.53, 10.23, 4.94], [2.47, 4.41, 7.1], [0.89, 8.02, 1.91], [0.74, 8.16, 7.85], [4.33, 8.46, 3.85], [10.5, 8.98, 9.99], [2.21, 7.04, 4.25], [6.42, 5.38, 10.42], [0.76, 1.11, 9.33], [7.24, 4.7, 2.63], [2.94, 7.5, 6.73], [10.27, 7.35, 4.53], [2.81, 9.57, 9.6], [3.14, 0.16, 2.12], [9.53, 2.76, 1.81], [9.92, 10.46, 3.35], [7.94, 7.94, 5.79], [4.12, 3.05, 2.63], [6.09, 7.28, 1.55], [5.74, 9.86, 1.62], [0.22, 3.16, 6.42], [4.25, 5.47, 2.04], [5.89, 6.27, 4.43], [7.51, 2.73, 10.25], [8.5, 8.09, 2.49], [8.27, 0.2, 0.71], [10.12, 9.58, 5.93], [4.58, 1.6, 0.33], [8.73, 2.32, 4.65], [8.26, 7.85, 0.0], [0.6, 6.45, 10.02], [8.65, 8.87, 8.14], [5.07, 5.73, 6.81], [5.9, 3.42, 5.1], [1.69, 5.13, 1.64], [1.99, 9.6, 4.81], [9.6, 5.56, 2.18], [8.92, 5.26, 10.25], [0.91, 0.07, 1.19], [8.39, 3.6, 7.96], [1.25, 0.69, 6.86], [3.49, 7.98, 1.33], [6.46, 1.18, 6.69], [3.12, 6.88, 9.37], [0.44, 4.57, 4.14], [0.88, 3.93, 9.23], [1.39, 1.87, 4.31], [5.7, 8.24, 6.89], [10.36, 5.83, 7.41]], "Sc": [[2.43, 8.97, 2.95], [9.73, 9.42, 1.33], [1.66, 5.67, 8.4], [4.62, 3.83, 6.67], [10.23, 1.1, 5.44], [8.93, 4.12, 3.66], [0.59, 1.55, 2.45], [0.11, 4.36, 0.51]]}}, "density": {"method": "The volume that VASP's r²SCAN+rVV10 gave after the learned potential's quench.", "known_error": "It was 4% from the measured density (root mean square) in 45 oxide glasses and dense films.", "g_per_cm3": 7.54}, "thermal_conductivity": {"method": "Calculated by the harmonic theory of Allen and Feldman, in r²SCAN+rVV10 without spin, by our plane-wave PAW DFT code. That relaxed the cell's atoms again at its volume, to 0.003 eV/Å, and found its force constants by perturbation theory, at 500 eV and Γ. They were interpolated to 4×4×4 wavevectors, with the long-ranged forces of the Born charges. A mode's diffusivity sums its couplings to the others by the heat flux, and we gave that sum's delta function a Gaussian's standard deviation of 1.2 meV, which is four spacings of the lower half of the modes. The modes have Bose–Einstein statistics, and the structure is frozen at every temperature. Anharmonicity, the long free paths of sound waves, any electrons' heat and a film's interfaces are left out.", "known_error": "It usually reads low, and it failed its check on films. For about 55 bulk oxide glasses at room temperature, it gave a median 0.8 of the measured value, and 0.65 to 1.1 for eight in ten. About a quarter of those were measured as diffusivities, which we multiplied by our own heat capacities. For 19 oxide and nitride films the median was 0.8 too, but that range was 0.5 to 1.6, and it predicted the changes between one laboratory's films no better than assuming none. In–Zn and In–Ga–Zn oxides read 0.45 to 0.75, and no oxide of Hf or Zr could be checked. Other temperatures are nearly unchecked, and the cold values can be much lower still, as Si₃N₄'s was at 100 K.", "at_300_k_w_per_m_k": 0.856, "along_x_y_and_z_at_300_k_w_per_m_k": [0.84, 0.851, 0.877], "by_temperature_w_per_m_k": {"100 K": 0.391, "150 K": 0.561, "200 K": 0.691, "250 K": 0.787, "300 K": 0.856, "400 K": 0.942, "500 K": 0.991, "600 K": 1.02}}, "dielectric_response": {"method": "Perturbation theory in r²SCAN+rVV10 by our DFT code, on a shifted 2×2×2 mesh, with the ions' part from the harmonic modes at Γ. One soft mode can dominate that part in a cell.", "known_error": "These weren't themselves checked against measurements. In 356 oxide cells both constants were a median 2% above those of a method in VASP, whose static constant erred by about 25% against measured oxides. That one was 1.6 to 1.8 times too high for five of nine films with much La or Zr, and only 0.4 to 0.6 of the four highest measured constants, those of Nb₂O₅, SrTa₂O₆, LaLuO₃ and a bismuth borate.", "electronic_dielectric_constant": 4.17, "static_dielectric_constant": 19.0, "mean_born_charges_e": {"Al": 3.01, "Hf": 4.98, "O": -2.43, "Sc": 3.78}}, "run_times": ["r²SCAN+rVV10 relaxation, perturbation theory with a field and Allen–Feldman sums in our DFT code (98 atoms): 815 s on 16 vCPUs (AMD EPYC)."]}